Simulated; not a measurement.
{"material": "A free film of polar orthorhombic (Pca2₁) ZrO2 with (100) faces, 4 layers of cations thick, at its crystal's own lattice, with 2 × (H2O taken up) on each face of the cell", "series": ["A free film of polar orthorhombic (Pca2₁) ZrO2 with (100) faces, 4 layers of cations thick, at its crystal's own lattice, with both faces ended alike. What changes is the ending.", "A free film of polar orthorhombic (Pca2₁) ZrO2 with (100) faces, at its crystal's own lattice, with 2 × (H2O taken up) on each face of the cell. What changes is the thickness.", "A free film of a compound in the phase polar orthorhombic (Pca2₁) with (100) faces, 4 layers of cations thick, at its crystal's own lattice, with 2 × (H2O taken up) on each face of the cell. What changes is the compound.", "A free film of ZrO2 with faces that come from the fluorite cube's {100}, 4 layers of cations thick, at its crystal's own lattice, with 2 × (H2O taken up) on each face of the cell. What changes is the phase and its face."], "method": "Plane-wave PAW DFT in VASP 6.6.1, with static nuclei and a 600 eV cutoff, on a neutral periodic film of Zr8O20H8 with 14 Å of vacuum and a dipole correction. It was cut from the crystal's r²SCAN+rVV10 structure (indexed on a cell of 5.273, 5.062 and 5.085 Å at 90.0°, 90.0° and 90.0°), with a face of 5.062 × 5.085 Å at 90.0°. Energies are on a 2×2 k-mesh that is shifted off Γ. Levels are on a 2×2 one with Γ, which can miss a band's edge, and so are HSE06's energies, as differences from r²SCAN+rVV10's. One-shot HSE06 is HSE06's energy and levels on r²SCAN+rVV10's orbitals, without self-consistency. There is no vibrational energy, substrate or electrode. The learned potential PET-MAD, with an electrostatic term of ours, relaxed 652 arrangements of a face on 1 cut of the crystal, with the inside held, and then 48 whole films. It also relaxed 6 starts made from the forms that like films take at another thickness or strain, in a smaller cell or in a like compound. With steps from PET-MAD, r²SCAN+rVV10 relaxed 3 structures, and this is the lowest that keeps the phase. The others ended +0.11 and +0.12 eV from it. No larger cell was searched, and no other phase unless this film or a like one fell into it. Every atom was free, with no symmetry. The other functionals' values are single points on that structure and on its crystal's. By our own marks, a film keeps its phase if at most a twentieth of its middle layers' bonds break, as few are new, and as vectors they lie within 0.35 Å of the crystal's on average. A bond that moves by over 1.2 Å counts as broken.", "known_errors": ["r²SCAN+rVV10's adsorption energies of water, with no vibrations, against 10 heats measured on oxides' powders: 39% off on average (our mark is 25%), and 10 are too large in size; the changes between them are 59% off (mark 50%), and 26 of 33 go the right way. This missed our marks.", "r²SCAN+rVV10's adsorption energies of water and ammonia, with no vibrations, against 6 from thermal desorption off single faces of TiO2 and MgO: 24% off on average (our mark is 25%), and 5 are too large in size; the changes between them are 40% off (mark 50%), and 6 of 6 go the right way. This met our marks.", "r²SCAN+rVV10's surface energies with water, against 7 measured on powders: 62% off on average (our mark is 25%), and 0 are too large in size; the changes between them are 92% off (mark 50%), and 13 of 17 go the right way. This missed our marks.", "The crystals' ionisation energies in HSE06, one-shot or self-consistent, against 9 from photoemission on oxides and GaN: 7% off on average (our mark is 10%), and 3 are too large in size; the changes between them are 71% off (mark 50%), and 24 of 27 go the right way. This missed our marks.", "A search with twice the effort, from another seed, found a lower form, by over 0.02 J/m², in 3 of 34 films with an ending or moved ions that keep their phase. The largest gain was 0.09 J/m², or 8% of their mean surface energy.", "The records give the forms so found, but a film with no such start may have missed as much.", "With hydrogen on the faces, the levels depend on which of several nearly tied arrangements is lowest. In 33 of our first 94 watered films with several forms, those within 0.1 eV of each other differed by over 0.5 eV in the vacuum's step, and by up to 1.9 eV, or 30% of an ionisation energy.", "In PBEsol, Quantum ESPRESSO's energies for each area differ from VASP's by 1.1% on average, in 82 of our bare films.", "On average over the 319 of our bare ZrO2 films that had both, one-shot HSE06 differs from self-consistent HSE06 by 0.2% in the energy for each area, +0.05 eV (+0.6%) in the ionisation energy and +0.12 eV (+2.4%) in the gap."], "doubts": ["Some of these results are doubtful; see the notes after them."], "thickness_at_the_crystal's_density_nm": 1.05, "r²SCAN+rVV10_phase": "Of the 42 bonds that its middle has as cut, it has broken 0, and it has made 0 new. As vectors they lie 0.06 Å from the crystal's. The coordination there is 6.6. So it keeps its phase.", "energies": {"about": "The film's energy over that of its crystal and the gases, for the area of its two faces, so it's their mean. The cell takes up 4 H2O, as free molecules at 0 K.", "surface_energy_J_per_m2": {"r²SCAN+rVV10": -0.092, "r²SCAN": -0.133, "PBEsol": -0.191, "LDA": -0.473, "one-shot HSE06": -0.008, "HSE06": -0.013}, "the_compound's_usual_phase": "monoclinic (P2₁/c)", "the_film's_energy_over_that_phase's_crystal_and_the_gases_meV_per_cation": {"r²SCAN+rVV10": -2.0, "r²SCAN": -3.6, "PBEsol": -24.4, "LDA": -150.0, "one-shot HSE06": 59.3, "HSE06": 57.6}, "its_own_crystal's_part_of_that_meV_per_cation": {"r²SCAN+rVV10": 34.8, "r²SCAN": 50.0, "PBEsol": 52.3, "LDA": 40.1, "one-shot HSE06": 62.4, "HSE06": 62.7}, "coverage": "7.77 × (H2O taken up) per nm²", "energy_of_the_change_from_the_bare_film_eV": {"for": "each (H2O taken up)", "r²SCAN+rVV10": -1.79, "r²SCAN": -1.623, "PBEsol": -1.581, "LDA": -2.015, "one-shot HSE06": -1.416, "HSE06": -1.418, "methods_agree_on_the_sign": "yes"}}, "r²SCAN+rVV10_stress": {"about": "The film's stress beyond its crystal's, as the mean of its two faces. It's positive where a face would shrink, and x is along the cell's first axis.", "surface_stress_N_per_m": {"xx": 0.52, "yy": -1.05, "xy": -1.22}}, "r²SCAN+rVV10_polarisation": {"cations'_mean_shift_against_the_anions_along_x_y_and_the_normal_A": {"in_the_crystal": [0.0, -0.289, 0.0], "in_the_film's_middle": [0.014, -0.275, 0.0]}, "about_that_shift": "The film's is the crystal's, plus the mean change in each middle cation's offset from the centre of the 8 anions that are its nearest in the unstrained crystal.", "that_shift_in_the_middle_along_the_crystal's_as_percent_of_it": 95}, "levels_eV": {"the_top's_vacuum_over_the_bottom's": {"r²SCAN+rVV10": -0.01, "r²SCAN": -0.01, "PBEsol": 0.0, "LDA": 0.0, "HSE06": -0.01}, "about_the_edges": "Against the vacuum beside each face. The film's own edges are its last filled and first empty levels, wherever in the film they lie. The crystal's edges are those of the bulk, placed by the mean potential at the middle layers' cations, so they leave out surface states and confinement.", "the_film's_own_edges": {"r²SCAN+rVV10": {"top": {"ionisation_energy": 6.46, "electron_affinity": 1.82}, "bottom": {"ionisation_energy": 6.46, "electron_affinity": 1.82}, "gap": 4.64}, "one-shot HSE06": {"top": {"ionisation_energy": 7.22, "electron_affinity": 1.35}, "bottom": {"ionisation_energy": 7.23, "electron_affinity": 1.36}, "gap": 5.87}, "HSE06": {"top": {"ionisation_energy": 7.2, "electron_affinity": 1.42}, "bottom": {"ionisation_energy": 7.2, "electron_affinity": 1.42}, "gap": 5.78}}, "the_crystal's_edges": {"r²SCAN+rVV10": {"top": {"ionisation_energy": 6.28, "electron_affinity": 1.9}, "bottom": {"ionisation_energy": 6.28, "electron_affinity": 1.9}, "gap": 4.38}, "one-shot HSE06": {"top": {"ionisation_energy": 7.02, "electron_affinity": 1.42}, "bottom": {"ionisation_energy": 7.03, "electron_affinity": 1.42}, "gap": 5.61}, "HSE06": {"top": {"ionisation_energy": 7.01, "electron_affinity": 1.51}, "bottom": {"ionisation_energy": 7.02, "electron_affinity": 1.51}, "gap": 5.51}}, "change_in_the_crystal's_ionisation_energy_from_the_bare_film_as_the_faces'_mean": {"r²SCAN+rVV10": -1.6, "one-shot HSE06": -1.6, "HSE06": -1.63, "methods_agree_on_the_sign": "yes"}}, "r²SCAN+rVV10_structure": {"about": "Coordinations are Hoppe's effective ones, with their weighted bond lengths. An anion's charge is Bader's, with its hydrogens'. A face's anions are those down to 1.2 Å under its outer layer of cations.", "space_group_within_0.05_A": "Pc", "its_cut_leaves_two_like_faces": true, "the_crystal": {"coordination": 6.8, "bond_A": 2.148, "bader_charge_e": 2.68, "anions": ["4 O on 3 cations at 2.12 Å, -1.33 e", "4 O on 4 cations at 2.19 Å, -1.35 e"]}, "layers_of_cations_from_the_top": {"coordination": [6.4, 6.6, 6.6, 6.4], "bond_A": [2.141, 2.143, 2.143, 2.141], "bader_charge_e": [2.67, 2.68, 2.68, 2.67]}, "spacings_between_them_A": [2.664, 2.649, 2.664], "their_changes_from_the_crystal's_percent": [1.0, 0.5, 1.0], "each_face's_anions_and_any_foreign_ones_inside": {"top": ["1 O on 2 cations at 2.02 Å, -1.26 e", "1 O on 3 cations at 2.14 Å, -1.34 e", "2 OH on 2 cations at 2.21 Å, -0.70 e", "1 OH2 on 1 cation at 2.35 Å, +0.01 e"], "bottom": ["1 O on 2 cations at 2.02 Å, -1.26 e", "1 O on 3 cations at 2.14 Å, -1.34 e", "2 OH on 2 cations at 2.21 Å, -0.70 e", "1 OH2 on 1 cation at 2.35 Å, +0.01 e"]}, "cell_A": [[5.062, 0.0, 0.0], [0.0, 5.085, 0.0], [0.0, 0.0, 26.8]], "fractional_positions": {"H": "0.9832 0.0161 0.7386; 0.5224 0.5656 0.7261; 0.8436 0.2788 0.7205; 0.2185 0.7508 0.6832; 0.2185 0.2505 0.3168; 0.8435 0.7782 0.2794; 0.5223 0.0651 0.2739; 0.9833 0.5155 0.2614", "O": "0.0175 0.1935 0.7278; 0.5859 0.4593 0.6988; 0.4652 0.9532 0.6878; 0.0705 0.6257 0.6774; 0.9286 0.1147 0.6254; 0.4554 0.5015 0.6035; 0.4672 0.0042 0.5921; 0.9287 0.6116 0.5760; 0.0656 0.1081 0.5234; 0.5341 0.4993 0.5051; 0.5341 0.9993 0.4949; 0.0656 0.6080 0.4766; 0.9287 0.1114 0.4240; 0.4672 0.5041 0.4078; 0.4554 0.0013 0.3965; 0.9285 0.6145 0.3745; 0.0705 0.1254 0.3226; 0.4651 0.4529 0.3121; 0.5859 0.9589 0.3011; 0.0175 0.6930 0.2722", "Zr": "0.2730 0.2490 0.6554; 0.7201 0.7567 0.6421; 0.7351 0.2544 0.5555; 0.2651 0.7490 0.5433; 0.2650 0.2489 0.4567; 0.7351 0.7543 0.4445; 0.7200 0.2565 0.3578; 0.2730 0.7486 0.3445"}}, "notes_on_the_results": {"doubts": ["The bare film that its change counts from is only metastable, 0.44 J/m² over one that has left the phase, in r²SCAN+rVV10."]}, "run_times": ["a crystal's r²SCAN+rVV10 relaxation in VASP, with steps from PET-MAD, 2 runs (12 atoms): 274 to 1,361 s each on 16 vCPUs (AMD EPYC).", "a search of the faces with the learned potential PET-MAD, 5 runs (24 to 36 atoms): 119 to 273 s each on 16 vCPUs (AMD EPYC, Intel Xeon).", "a film's r²SCAN+rVV10 relaxation in VASP, with steps from PET-MAD, 7 runs (24 to 36 atoms): 224 to 1,448 s each on 16 vCPUs (AMD EPYC, Intel Xeon).", "relaxations with the learned potential PET-MAD, 4 runs (24 to 36 atoms): 32 to 63 s each on 8 vCPUs (AMD EPYC, Intel Xeon).", "a film's single points in VASP, in r²SCAN+rVV10, r²SCAN, PBEsol and the LDA, with Bader's charges by critic2, 2 runs (24 to 36 atoms): 368 to 1,005 s each on 16 vCPUs (AMD EPYC).", "a film's one-shot HSE06 single point in VASP, after one in r²SCAN+rVV10, 2 runs (24 to 36 atoms): 234 to 264 s each on 16 vCPUs (AMD EPYC).", "a film's HSE06 single point in VASP, after one in r²SCAN+rVV10, 2 runs (24 to 36 atoms): 1,321 to 2,215 s each on 16 vCPUs (AMD EPYC).", "a crystal's single points in VASP, in r²SCAN+rVV10, r²SCAN, PBEsol and the LDA, with Bader's charges by critic2 (12 atoms): 202 s on 8 vCPUs (AMD EPYC).", "a crystal's one-shot HSE06 single point in VASP, after one in r²SCAN+rVV10, 3 runs (12 atoms): 118 to 197 s each on 8 vCPUs (AMD EPYC).", "a crystal's HSE06 single point in VASP, after one in r²SCAN+rVV10 (12 atoms): 620 s on 16 vCPUs (AMD EPYC).", "a crystal's single points in VASP, in r²SCAN+rVV10, r²SCAN, PBEsol and the LDA, with Bader's charges by critic2, 2 runs (12 atoms): 179 to 240 s each on 16 vCPUs (AMD EPYC).", "a crystal's HSE06 single point in VASP, after one in r²SCAN+rVV10, 2 runs (12 atoms): 1,148 to 1,197 s each on 32 vCPUs (AMD EPYC).", "a molecule's r²SCAN+rVV10 relaxation in VASP, and its single points in the other functionals (3 atoms): 457 s on 16 vCPUs (AMD EPYC)."]}